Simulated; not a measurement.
{"formula": "RbHgSiTe3", "space_group": "C2/m", "property": "orbital make-up of the electronic states", "method": {"name": "r²SCAN+rVV10, with Löwdin's projections of the states", "program": "our DFT code", "known_error": "In our tests on 61 crystals, our DFT code and VASP agreed within 0.05 eV on a centre and 1 point on a share nine times in ten, but another choice of orbitals often changes a share by 10 to 60% of itself, and typically moves a centre by 0.1 eV, or by 0.3 for an early metal's d and 0.7 for a metal's p."}, "notes": ["Our DFT code projects the states on free atoms' orbitals, made orthogonal by Löwdin's method, and our own script averages over energy, so counts and shares are approximate.", "A shell's centre is the mean energy of the middle 80% of its filled states, over all its element's atoms, and its marks are the means around their 10% and 90% points. Its count includes its share of the bonds, so a formally empty shell has one too.", "Energies are from the valence-band top, and states are counted down to −17 eV. A shell may have gaps between its marks, so its centre is a mean and needn't be a level. Weight in a distant band can pull a mark far out, and the centre too.", "The shares of the highest filled and the lowest empty state are means over any states that are degenerate with them. Those within 0.3 eV can differ, since a flatter band nearby can outweigh that state.", "These states are calculated without spin–orbit coupling, which would split Hg 5d, Rb 4p and Te 5p.", "The remaining notes are on the crystal's structure and ground state.", "Without spin–orbit coupling, a narrow gap in r²SCAN+rVV10 of a compound of Sb, Te, Hg or Tl can be too wide as well as too narrow."], "caution": "Some of these results are doubtful; see the notes after them.", "values": {"filled_shells": {"Rb 4p": {"electrons_per_atom": 6.0, "centre_eV": -11.33, "lower_mark_eV": -11.5, "upper_mark_eV": -11.1}, "Hg 5d": {"electrons_per_atom": 9.9, "centre_eV": -7.11, "lower_mark_eV": -7.4, "upper_mark_eV": -6.7}, "Si 3p": {"electrons_per_atom": 2.6, "centre_eV": null, "lower_mark_eV": null, "upper_mark_eV": -2.0}, "Te 5s": {"electrons_per_atom": 1.8, "centre_eV": -10.73, "lower_mark_eV": -12.3, "upper_mark_eV": -6.0}, "Te 5p": {"electrons_per_atom": 4.6, "centre_eV": -2.1, "lower_mark_eV": -5.1, "upper_mark_eV": -0.5}}, "shares_within_0.3_eV_of_the_valence_band_top_percent": {"Te 5p": 93, "Si 3p": 1, "Hg 5d": 1, "the rest": 4}, "shares_within_0.3_eV_of_the_conduction_band_bottom_percent": {"Te 5p": 50, "Si 3p": 5, "Te 5s": 2, "Hg 5d": 1, "the rest": 42}, "shares_of_the_highest_filled_state_percent": {"Te 5p": 95, "Hg 5d": 1, "Si 3p": 1, "Te 5s": 1, "the rest": 3}, "shares_of_the_lowest_empty_state_percent": {"Te 5p": 50, "Si 3p": 4, "Te 5s": 2, "Hg 5d": 1, "the rest": 43}}, "structure": {"cell": {"a": 12.789, "b": 8.188, "c": 8.369, "beta": 105.75}, "sites": [["Rb", "4i", 0.1547, 0, 0.7295], ["Hg", "4g", 0, 0.2735, 0], ["Si", "4i", 0.4917, 0, 0.636], ["Te", "4i", 0.3321, 0, 0.1479], ["Te", "8j", 0.112, 0.2453, 0.3249]], "relaxed_in": "r²SCAN+rVV10", "starting_structure": "a calculated one from the Alexandria database"}, "ground_state": {"method": "r²SCAN+rVV10", "program": "our DFT code", "energy_above_hull_meV_per_atom": 33, "magnetic_order": "none"}, "notes_on_the_results": {"notes": ["Part of Si 3p lies far down, among the s bands, which pull its lower mark down to −11.1 eV, and can pull its centre too, which comes out at −4.76 eV, so neither is given as a value.", "The highest energy at which Rb 4p holds most of the states is −11.06 eV, with no empty range between that and the next filled states.", "The rest of the states lies in shells that aren't named, such as most elements' outer s, or in no orbital, as between the atoms. At the conduction-band bottom it is so large that the named shells are a poor description. Most metals' empty p shells aren't projected on, so their neighbours' counts and shares take in part of that weight."]}, "run_times": {"this_property": ["Our DFT code, r²SCAN+rVV10 single point with density of states (12 atoms, 100 k-points, 448-point k-mesh for the density of states): 47 s on 16 vCPUs (Intel Xeon)."]}}